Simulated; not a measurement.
{"formula": "Sr3CaRu2O9", "space_group": "P2_1/c", "property": "relaxed structure and formation energy", "method": {"name": "r²SCAN", "program": "dft", "known_error": "On oxides and halides in our tests, it missed measured formation enthalpies by 0.07 eV per atom and volumes by 1% on average. Its competing phases and elements may have used one too. Put on one zero, their energies agreed within 0.13 meV per atom in nine of ten, but about one magnetic run in fifty ended in another state."}, "notes": ["A learned potential took the relaxation's first steps, and DFT finished it. No distortion of lower symmetry was looked for, except any that an order of spins or orbitals brings, so the crystal may be unstable against one.", "The hull is built from a list of measured and predicted phases of these elements, in the same method. Most of those were relaxed by a learned potential and then loosely by DFT, which in a few left the potential's cell as it was.", "In our tests the cohesive energies of 22 transition metals missed by 0.4 eV per atom on average, and a compound carries its elements' errors in proportion.", "A label such as Sr1 counts that element's sites, in the structure's order.", "The formation energy is relative to fcc Sr (ferromagnetic in r²SCAN, unlike the real metal; the moments lower that metal by about 8 meV per Sr atom), fcc Ca, hcp Ru and O₂ molecules.", "Our list of phases has no other structure of this formula, so none was compared.", "The calculation leaves out spin–orbit coupling, which is strong on Ru, and can change or remove the moments, and with them the order and any gap.", "r²SCAN can choose the wrong magnetic order, or give one to a crystal that really has none."], "caution": "Some of these results are doubtful; see the notes after them.", "values": {"formation_energy_eV_per_atom": -2.361, "energy_above_hull_meV_per_atom": 0, "cohesive_energy_eV_per_atom": 5.4, "band_gap_eV": 1.3, "gap_is_direct": false, "least_direct_gap_eV": 1.32, "density_g_per_cm3": 5.48, "volume_Å3_per_atom": 13.12, "magnetic_order": "antiferromagnetic", "kind_of_order_is_decided_in_this_method": true, "net_moment_μB_per_formula_unit": 0.0, "dimensions_of_bonding": 3, "is_polar": false, "nearest_neighbours_Å": {"Ru–O": 1.88, "Ca–O": 2.22, "Sr–O": 2.5}, "neighbours": {"Sr1": "9 O at 2.51 to 3.13 Å [3 more O at 3.30 to 3.34 Å]", "Sr2": "10 O at 2.50 to 3.15 Å [2 more O at 3.31 to 3.35 Å]", "Sr3": "10 O at 2.53 to 3.18 Å [1 more O at 3.32 Å]", "Ca1 and Ca2": "6 O at 2.22 to 2.24 Å [CaO₆ octahedron, angles 87 to 93°]", "Ru1 and Ru2": "6 O at 1.88 to 2.04 Å [RuO₆ octahedron]", "O1, O2, O7 and O8": "1 Ru at 1.88 to 1.90 Å, 1 Ca at 2.23 to 2.24 Å and 3 Sr at 2.52 to 2.95 Å", "O3": "1 Ru at 1.88 Å, 1 Ca at 2.22 Å and 3 Sr (1 at 2.50, 1 at 2.65 and 1 at 3.13 Å)", "O4": "2 Ru at 2.02 and 2.04 Å (158° apart) and 4 Sr (2 at 2.51 to 2.63 and 2 at 3.13 to 3.18 Å)", "O5 and O6": "2 Ru at 2.03 to 2.04 Å (158° apart) and 3 Sr at 2.53 to 2.83 Å", "O9": "1 Ru at 1.90 Å, 1 Ca at 2.24 Å and 4 Sr (2 at 2.59 to 2.65 and 2 at 3.11 to 3.15 Å)"}, "shortest_distances_of_other_pairs_Å": {"Sr–Ru": 3.32, "Sr–Ca": 3.36, "Sr–Sr": 3.96, "Ru–Ru": 3.99}, "lowest_mixture_of_other_formulas": [{"formula": "Sr4Ru2O9", "space_group": "P321", "share_of_atoms": 0.75, "formation_energy_eV_per_atom": -2.319, "structure_is_from": "the Materials Project"}, {"formula": "Ca4Ru2O9", "space_group": "P2_1/c", "share_of_atoms": 0.25, "formation_energy_eV_per_atom": -2.36, "structure_is_by_analogy": true}], "energy_above_that_mixture_meV_per_atom": -31}, "measured": ["Measured at an unlisted temperature: a = 14.052 Å, b = 5.689 Å, c = 9.863 Å and β = 90.10° (Rijssenbeek et al., Journal of the American Chemical Society 124, 2090, 2002; COD 4124513). The relaxed volume is 0.1% smaller. In the measured cell, the relaxed fractional coordinates put every atom within 0.15 Å of its measured place.", "Measured: volume 13.14 Å³/atom (diffraction)."], "structure": {"cell": {"a": 14.018, "b": 5.702, "c": 9.85, "beta": 89.99}, "sites": [["Sr", "4e", 0.0834, 0.0298, 0.6669], ["Sr", "4e", 0.2517, 0.5323, 0.4943], ["Sr", "4e", 0.4124, 0.0297, 0.3326], ["Ca", "2a", 0, 0, 0], ["Ca", "2b", 0.5, 0, 0], ["Ru", "4e", 0.169, 0.5017, 0.8299], ["Ru", "4e", 0.3303, 0.0029, 0.6632], ["O", "4e", 0.0714, 0.1969, 0.3972], ["O", "4e", 0.094, 0.7332, 0.3744], ["O", "4e", 0.115, 0.0132, 0.1554], ["O", "4e", 0.2281, 0.5112, 0.0188], ["O", "4e", 0.25, 0.218, 0.7816], ["O", "4e", 0.2719, 0.719, 0.7591], ["O", "4e", 0.3833, 0.2331, 0.0765], ["O", "4e", 0.4053, 0.6992, 0.0547], ["O", "4e", 0.4276, 0.011, 0.797]], "relaxed_in": "r²SCAN", "before_relaxation": {"source": "a measured one from the Crystallography Open Database", "space_group": "P2_1/c", "cell": {"a": 14.052, "b": 5.689, "c": 9.863, "beta": 90.1}, "sites": [["Sr", "4e", 0.0841, 0.0363, 0.6656], ["Sr", "4e", 0.254, 0.5136, 0.495], ["Sr", "4e", 0.4135, 0.0238, 0.3316], ["Ca", "2a", 0, 0, 0], ["Ca", "2b", 0.5, 0, 0], ["Ru", "4e", 0.1737, 0.5026, 0.8276], ["Ru", "4e", 0.3324, 0.0075, 0.6654], ["O", "4e", 0.0705, 0.2061, 0.3907], ["O", "4e", 0.0937, 0.7283, 0.3769], ["O", "4e", 0.1143, 0.0028, 0.1538], ["O", "4e", 0.2285, 0.5193, 0.0187], ["O", "4e", 0.2492, 0.2252, 0.775], ["O", "4e", 0.2737, 0.7092, 0.7607], ["O", "4e", 0.3911, 0.2426, 0.0842], ["O", "4e", 0.4037, 0.6975, 0.051], ["O", "4e", 0.4252, 0.0084, 0.8011]]}}, "notes_on_the_results": {"notes": ["Through its 9 O, Sr1 shares faces with 1 Ca and 1 Ru, edges with 6 Sr, 2 Ca and 4 Ru, and corners with 7 Sr. Through its 10 O, Sr2 shares faces with 2 Sr, 1 Ca and 3 Ru, edges with 4 Sr, 1 Ca and 3 Ru, and corners with 7 Sr. Through its 10 O, Sr3 shares faces with 2 Sr, 1 Ca and 3 Ru, edges with 4 Sr, 2 Ca and 2 Ru, and corners with 8 Sr. Through its 6 O, Ca1 shares faces with 2 Sr, edges with 6 Sr, and corners with 6 Ru. Through its 6 O, Ca2 shares faces with 4 Sr, edges with 4 Sr, and corners with 6 Ru. Through its 6 O, Ru1 shares faces with 3 Sr, edges with 5 Sr, and corners with 3 Ca and 3 Ru (Ru–O–Ru 158°). Through its 6 O, Ru2 shares faces with 4 Sr, edges with 4 Sr, and corners with 3 Ca and 3 Ru (Ru–O–Ru 158°).", "The relaxed crystal is itself among the listed phases, one from the Materials Project, and the Materials Project or the COD lists a sample in its space group.", "The band gap is indirect, from the zone-boundary point k = (0, 0.5, 0.5) to Γ. The least direct gap lies at Γ. Here k is in the reciprocal axes of the conventional cell.", "Without a U, the gap in r²SCAN of a compound with moments on an open d shell can be several times too narrow."]}, "run_times": {"relaxation_and_ground_state": ["The learned potential PET-MAD, first guess at the structure, which DFT may not use (60 atoms): 15 s on 4 vCPUs (Intel Xeon).", "r²SCAN single point, 60 runs: from 18 s (60 atoms, 12 k-points, spin-polarised) to 1.7 min (60 atoms, 48 k-points, spin-polarised) on 16 vCPUs (AMD EPYC), summing to 58 min.", "r²SCAN relaxation, 5 runs (spin-polarised): from 39 s (60 atoms, 12 k-points, 7 steps) to 91 s (120 atoms, 8 k-points, 6 steps) on 16 vCPUs (AMD EPYC), summing to 5.6 min.", "r²SCAN single point with band energies, 3 runs (60 atoms, 48 k-points, spin-polarised): from 2.0 min (bands at 10 k-points) to 3.5 min (bands at 42 k-points) on 16 vCPUs (AMD EPYC), summing to 8.9 min.", "Together these used 19 vCPU-hours."]}}